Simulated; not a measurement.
{"formula": "NiPtZn3Sn2", "space_group": "P6_3/mmc", "property": "Mössbauer parameters", "of": {"nucleus": "119Sn"}, "method": {"name": "r²SCAN", "program": "dft", "known_error": "In our tests its isomer shifts missed 27 measured ones by 0.12 mm/s on average, and its splittings were typically a quarter off, and too large for tin(II)."}, "notes": ["The parameters are for atoms at rest. Velocities are for the γ ray of 23.87 keV. The splitting has the sign of eQVzz, for the excited level's tabulated quadrupole moment Q of −132 mb (Stone, IAEA, INDC(NDS)-0833, 2021).", "The isomer shift is against CaSnO₃ or SnO₂, from the density at the nucleus by a straight line that is fitted to the measured shifts of 27 sites. How well it ranks similar crystals hasn't been tested.", "Spin–orbit coupling is left out, which can move the gradients at and beside Pt and Sn. In our tests it moved some heavy elements' by next to nothing, and Bi's in Bi₂Se₃ by over half."], "structure": {"cell": {"a": 4.224, "c": 15.436}, "sites": [["Ni", "2c", "1/3", "2/3", 0.25], ["Pt", "2a", 0, 0, 0], ["Zn", "2d", "1/3", "2/3", 0.75], ["Zn", "4e", 0, 0, 0.1716], ["Sn", "4f", "1/3", "2/3", 0.0797]], "relaxed_in": "r²SCAN", "starting_structure": "a calculated one, made by putting other elements into a structure from the Materials Project or the Crystallography Open Database and relaxing it with the learned potential PET-OMat"}, "values": {"sites": {"Sn": {"isomer_shift_mm_per_s": 1.74, "quadrupole_splitting_mm_per_s": 0.4, "Vzz_1e21_V_per_m2": -4.86, "asymmetry": 0, "Vzz_axis": "along c (towards a neighbouring Ni)"}}}, "ground_state": {"method": "r²SCAN", "program": "dft", "energy_above_hull_meV_per_atom": 7, "magnetic_order": "none"}, "notes_on_the_results": {"notes": ["By Löwdin's projections, Sn's valence shell holds 1.57 s and 3.06 p electrons, of which the p orbital along the axis of Vzz holds 1.05 electrons, and the two across it 1.01 each on average. These counts move charge from anions to cations, so they compare only between sites with like neighbours, and to about 0.03 electron. In our tests an imbalance of under 0.2 electron followed the gradient poorly. In a few test crystals an s electron was worth about +3.6 mm/s of shift, and a p electron −0.4."]}, "run_times": {"this_property": ["r²SCAN single point with electric field gradients (14 atoms, 1,125 k-points): 15 s on 16 vCPUs (AMD EPYC).", "r²SCAN single point with electric field gradients (14 atoms, 576 k-points): 37 s on 4 vCPUs (AMD EPYC).", "r²SCAN single point (14 atoms, 576 k-points): 48 s on 4 vCPUs (AMD EPYC).", "Together these used 9.7 vCPU-minutes."]}}